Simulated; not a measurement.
{"formula": "MnAl2SeS3", "space_group": "P1", "property": "Bader charges", "method": {"name": "r²SCAN, with Bader's analysis of the density", "program": "our DFT code", "known_error": "In our tests on over 100 crystals, our DFT code's and VASP's mean charges of an element differed by 0.01 e in the median, and by about 0.3 e at most, in perchlorates, where our DFT code's match a calculation with all the electrons."}, "notes": ["A Bader charge is not an oxidation state: in a salt it's usually smaller, and in an alloy it also counts how the atoms share the space.", "Our own script averages the atoms' charges, and gives any maximum of the density on a bond between two like atoms of a non-metal or metalloid to those atoms.", "The remaining notes are on the crystal's structure and ground state.", "r²SCAN can choose the wrong magnetic order, or give one to a crystal that really has none."], "caution": "The crystal's structure or ground state is in some doubt; see the notes after the results.", "values": {"mean_charges_e": {"Mn": 1.22, "Al": 2.32, "Se": -1.39, "S": -1.49}, "mean_basin_volumes_Å3": {"Mn": 14.4, "Al": 5.5, "Se": 35.9, "S": 32.4}}, "structure": {"cell": {"a": 5.494, "b": 5.559, "c": 6.439, "alpha": 114.6, "beta": 114.72, "gamma": 90.59}, "sites": [["Mn", "1a", 0, 0, 0], ["Al", "1a", 0.2317, 0.7437, 0.4864], ["Al", "1a", 0.4859, 0.5074, 0.9936], ["Se", "1a", 0.5993, 0.1332, 0.7198], ["S", "1a", 0.1279, 0.6185, 0.7367], ["S", "1a", 0.3711, 0.4015, 0.2495], ["S", "1a", 0.8603, 0.8577, 0.2496]], "relaxed_in": "r²SCAN", "starting_structure": "a calculated one from the Open Quantum Materials Database"}, "ground_state": {"method": "r²SCAN", "program": "our DFT code", "energy_above_hull_meV_per_atom": 4, "magnetic_order": "antiferromagnetic"}, "notes_on_the_results": {"notes": ["The remaining notes are on the crystal's structure and ground state.", "Without a U, the gap in r²SCAN of a compound with moments on an open d shell can be several times too narrow."]}, "run_times": {"this_property": ["Our DFT code, r²SCAN single point with Bader charges (14 atoms, 147 k-points, spin-polarised): 53 s on 16 vCPUs (AMD EPYC)."]}}